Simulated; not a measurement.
{"formula": "La4PdCu", "space_group": "P4/mcc", "property": "electric field gradients and quadrupole couplings", "method": {"name": "r²SCAN", "program": "our DFT code", "known_error": "These runs use our DFT code's usual PAW data, as the ground state did."}, "notes": ["The gradients are for atoms at rest. Vzz is the tensor's principal value of largest size. A coupling is the size of eQVzz/h, for the isotope's tabulated quadrupole moment Q (Stone, IAEA, INDC(NDS)-0833, 2021).", "The gradients are those of the magnetic state, whose order, uneven filling of the orbitals or slight distortion can give a site a gradient or an asymmetry that the structure's symmetry forbids. Where it makes a site's atoms differ, the largest is given. An NQR line leaves out the hyperfine field of that order, which would split it."], "caution": "Some of these results are doubtful; see the notes after them.", "structure": {"cell": {"a": 7.321, "c": 6.52}, "sites": [["La", "8m", 0.177, 0.3232, 0], ["Pd", "2a", 0, 0, 0.25], ["Cu", "2c", 0.5, 0.5, 0.25]], "relaxed_in": "r²SCAN", "starting_structure": "a calculated one from the Alexandria database"}, "values": {"sites": {"La": {"Vzz_1e21_V_per_m2": -10.9, "asymmetry": 0.84, "isotope": "139La", "quadrupole_coupling_size_MHz": 54.5, "highest_NQR_line_MHz": 10.8}, "Pd": {"Vzz_1e21_V_per_m2": -3.94, "asymmetry": 0.0, "isotope": "105Pd", "quadrupole_coupling_size_MHz": 62.9, "highest_NQR_line_MHz": 18.9}, "Cu": {"Vzz_1e21_V_per_m2": 0.18, "asymmetry": 0.0, "Vzz_axis": "along c (towards a neighbouring Cu)", "isotope": "63Cu", "quadrupole_coupling_size_MHz": 0.981, "highest_NQR_line_MHz": 0.49}}}, "ground_state": {"method": "r²SCAN", "program": "our DFT code", "energy_above_hull_meV_per_atom": 59, "magnetic_order": "antiferromagnetic"}, "notes_on_the_results": {"notes": ["At Cu, a coarser mesh of k-points changes the gradient by 21%.", "By Löwdin's projections in our DFT code, Cu's d orbitals hold 9.69 electrons, and dxy + dx²−y² − (dxz + dyz)/2 − dz² is −0.01, with z along the axis of Vzz. These counts move charge from anions to cations, so they compare only between sites with like neighbours, and to about 0.03 electron. A positive imbalance makes Vzz more positive, but uneven p orbitals, which aren't counted, often outweigh it.", "The gradient at Pd is what is left of large parts that cancel. In our repeats of gradients over 0.3 × 10²¹ V/m² that passed our other checks, our DFT code's and VASP's sizes differed by over a quarter at 3 of 36 sites of Pd.", "At La and Pd, a coarser mesh of k-points may change the gradient by up to a quarter, or by 0.04 × 10²¹ V/m² where it is small.", "Where the asymmetry is near 1, Vzz's sign and axis say little.", "The remaining notes are on the crystal's structure and ground state.", "DFT often gives a metal weak moments that the real one lacks, so this one's may not be real."]}, "run_times": {"this_property": ["Our DFT code, r²SCAN single point with electric field gradients (12 atoms, 504 k-points, spin-polarised): 22 min on 4 vCPUs (Intel Xeon).", "Our DFT code, r²SCAN single point with electric field gradients on a coarser k-mesh as a check (12 atoms, 250 k-points, spin-polarised): 5.1 min on 4 vCPUs (Intel Xeon).", "Our DFT code, r²SCAN single point, 2 runs (12 atoms, 250 k-points, spin-polarised): 2.0 to 2.2 min each on 16 vCPUs (Intel Xeon).", "Together these used 2.9 vCPU-hours."]}}